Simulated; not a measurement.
{"formula": "YZn", "space_group": "Pm-3m", "property": "plasma frequency and Fermi velocity", "method": {"name": "r²SCAN", "program": "The DFT code and BoltzTraP2 26.3.1", "known_error": "In our tests on 28 metals, its plasma frequencies missed the measured ones by 13% in the median and were mostly too high, most of all in the magnets Fe and FeSn, at 1.7 and 2.6 times the measured."}, "notes": ["BoltzTraP2 interpolated the bands from 385 irreducible k-points. The sums over the Fermi surface are at 300 K, without spin–orbit coupling. The plasma frequency is Drude's, unscreened. All electrons are taken to have one mean free path λ, which isn't calculated. Correlations that make electrons heavier are left out."], "values": {"plasma_frequency_eV": 4.51, "rms_fermi_velocity_1e5_m_per_s": 4.32, "resistivity_times_mean_free_path_1e-16_ohm_m2": 11.3}, "structure": {"cell": {"a": 3.566}, "sites": [["Y", "1a", 0, 0, 0], ["Zn", "1b", 0.5, 0.5, 0.5]], "relaxed_in": "r²SCAN", "starting_structure": "a measured one from the Crystallography Open Database"}, "ground_state": {"method": "r²SCAN", "program": "dft", "energy_above_hull_meV_per_atom": 0, "magnetic_order": "none"}, "run_times": {"this_property": ["r²SCAN single point with band energies, 5 runs (2 atoms, 11×11×11 k-mesh): from 2 s (bands at 70 k-points) to 5 s (bands at 320 k-points) on 4 vCPUs, summing to 17 s.", "BoltzTraP2, band interpolation and Boltzmann transport, 3 runs (2 atoms, 3 bands): from 7 s (70 irreducible k-points) to 8 s (385 irreducible k-points) on 4 vCPUs (Intel Xeon), summing to 22 s.", "Together these used 2.6 vCPU-minutes."]}}